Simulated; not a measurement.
{"formula": "In3GaTe4", "space_group": "I-42m", "property": "orbital make-up of the electronic states", "method": {"name": "r²SCAN+rVV10, with Löwdin's projections of the states", "program": "our DFT code", "known_error": "In our tests on 61 crystals, our DFT code and VASP agreed within 0.05 eV on a centre and 1 point on a share nine times in ten, but another choice of orbitals often changes a share by 10 to 60% of itself, and typically moves a centre by 0.1 eV, or by 0.3 for an early metal's d and 0.7 for a metal's p."}, "notes": ["Our DFT code projects the states on free atoms' orbitals, made orthogonal by Löwdin's method, and our own script averages over energy, so counts and shares are approximate.", "A shell's centre is the mean energy of the middle 80% of its filled states, over all its element's atoms, and its marks are the means around their 10% and 90% points. Its count includes its share of the bonds, so a formally empty shell has one too.", "Energies are from the Fermi level, and states are counted down to −17 eV. A shell may have gaps between its marks, so its centre is a mean and needn't be a level. Weight in a distant band can pull a mark far out, and the centre too.", "Densities of states are of both spins, and are converged to about 5%, except beside narrow peaks and in dips. Those at the Fermi level are averaged over about 0.1 eV, so beside a steep edge they take in its tail.", "The rest of the states lies in shells that aren't named, such as most elements' outer s, or in no orbital, as between the atoms.", "These states are calculated without spin–orbit coupling, which would split In 5p and Te 5p."], "caution": "The crystal's structure or ground state is in some doubt; see the notes after the results.", "values": {"filled_shells": {"In 5s": {"electrons_per_atom": 1.6, "centre_eV": -4.52, "lower_mark_eV": -7.6, "upper_mark_eV": -1.3}, "In 5p": {"electrons_per_atom": 1.3, "centre_eV": null, "lower_mark_eV": null, "upper_mark_eV": -2.0}, "Ga 4s": {"electrons_per_atom": 1.2, "centre_eV": -7.42, "lower_mark_eV": -12.5, "upper_mark_eV": -4.5}, "Ga 4p": {"electrons_per_atom": 1.9, "centre_eV": null, "lower_mark_eV": null, "upper_mark_eV": -2.2}, "Te 5s": {"electrons_per_atom": 1.7, "centre_eV": -11.46, "lower_mark_eV": -12.6, "upper_mark_eV": -7.1}, "Te 5p": {"electrons_per_atom": 4.3, "centre_eV": -3.03, "lower_mark_eV": -6.1, "upper_mark_eV": -1.4}}, "states_at_the_fermi_level_per_eV_per_atom": 0.032, "mean_states_per_eV_per_atom_in_ranges_from_the_fermi_level": {"−1.5 to 0 eV": 0.22, "−0.3 to 0 eV": 0.026, "0 to 0.3 eV": 0.07, "0 to 1.5 eV": 0.29}, "shares_at_the_fermi_level_percent": {"In 5p": 36, "Te 5p": 30, "In 5s": 17, "Ga 4s": 7, "Te 5s": 6, "Ga 4p": 2, "the rest": 2}, "states_at_the_fermi_level_per_eV_per_atom_of_its_element": {"In 5s": 0.015, "In 5p": 0.03, "Ga 4s": 0.017, "Ga 4p": 0.004, "Te 5s": 0.004, "Te 5p": 0.019}}, "structure": {"cell": {"a": 8.437, "c": 6.965}, "sites": [["In", "2a", 0, 0, 0], ["In", "4c", 0, 0.5, 0], ["Ga", "2b", 0, 0, 0.5], ["Te", "8i", 0.1767, 0.1767, 0.2673]], "relaxed_in": "r²SCAN+rVV10", "starting_structure": "a calculated one from the Materials Project"}, "ground_state": {"method": "r²SCAN+rVV10", "program": "our DFT code", "energy_above_hull_meV_per_atom": 76, "magnetic_order": "none"}, "notes_on_the_results": {"notes": ["Part of In 5p lies far down, among the s bands, which pull its lower mark down to −11.9 eV, and can pull its centre too, which comes out at −4.94 eV, so neither is given as a value.", "Part of Ga 4p lies far down, among the s bands, which pull its lower mark down to −11.8 eV, and can pull its centre too, which comes out at −5.53 eV, so neither is given as a value.", "Within 1.5 eV of the Fermi level the density of states, per eV and atom and averaged over about 0.1 eV, is highest (0.71) at the lower end of that range. Within 1.5 eV of the Fermi level it is lowest (0.019) at −0.05 eV.", "The remaining notes are on the crystal's structure and ground state.", "The ground state's bands, in r²SCAN+rVV10, touch or overlap only slightly, and that functional can close a real gap."]}, "run_times": {"this_property": ["Our DFT code, r²SCAN+rVV10 single point with density of states (8 atoms, 7×7×7 k-mesh, 12×12×12 k-mesh for the density of states): 27 s on 16 vCPUs (AMD EPYC)."]}}